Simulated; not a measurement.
{"formula": "La3Cu4Ga4", "space_group": "Immm", "property": "electric field gradients and quadrupole couplings", "method": {"name": "r²SCAN", "program": "dft", "known_error": "In our tests on 74 crystals, 83 quadrupole couplings of various elements lay typically 10% from the measured ones, and within 25% four times in five, though small ones can be far off."}, "caution": "Some of these results are doubtful; see the notes after them.", "structure": {"cell": {"a": 4.236, "b": 4.335, "c": 24.829}, "sites": [["La", "2a", 0, 0, 0], ["La", "4j", 0.5, 0, 0.3473], ["Cu", "4i", 0, 0, 0.2498], ["Cu", "4j", 0.5, 0, 0.0997], ["Ga", "4i", 0, 0, 0.4484], ["Ga", "4j", 0.5, 0, 0.1999]], "relaxed_in": "r²SCAN", "starting_structure": "a calculated one from the Alexandria database"}, "values": {"sites": null}, "ground_state": {"method": "r²SCAN", "program": "dft", "energy_above_hull_meV_per_atom": 35, "magnetic_order": "none"}, "notes_on_the_results": {"notes": ["The gradients are for atoms at rest. Vzz is the tensor's principal value of largest size, in 10²¹ V/m², and η its asymmetry. C_Q is the size of eQVzz/h, for ⁶³Cu, which has spin 3/2 and Q = −220 mb (Stone, IAEA, INDC(NDS)-0833, 2021). A site's number counts its element's sites in the structure's order. None is given as a value, since a gradient at Cu didn't settle.", "The gradient at Cu1 didn't settle, since its Vzz of about +0.06 changes by 0.06 on a coarser mesh of k-points.", "At Cu2, Vzz = +7.79 along a and η = 0.23, so ⁶³Cu has C_Q = 41.4 MHz and its NQR line at 20.9 MHz.", "By Löwdin's projections, Cu2's d orbitals hold 9.70 electrons, and dxy + dx²−y² − (dxz + dyz)/2 − dz² is −0.03, with z along the axis of Vzz. These counts move charge from anions to cations, so they compare only between sites with like neighbours, and to about 0.03 electron. A positive imbalance makes Vzz more positive, but uneven p orbitals, which aren't counted, often outweigh it.", "Vzz at other sites: La1 +7.78, La2 −4.61 (with η = 0.82, so of unsure sign), Ga1 +4.02, Ga2 −0.84 (with η = 0.93, so of unsure sign).", "At another element's site that isn't called unsure, a coarser mesh of k-points may change the gradient by up to a quarter, or by 0.04 × 10²¹ V/m² where it is small."]}, "run_times": {"this_property": ["r²SCAN single point with electric field gradients (11 atoms, 880 k-points): 27 s on 16 vCPUs (AMD EPYC).", "r²SCAN single point with electric field gradients (11 atoms, 400 k-points): 40 s on 4 vCPUs (AMD EPYC).", "r²SCAN single point (11 atoms, 400 k-points): 67 s on 4 vCPUs (AMD EPYC).", "Together these used 14 vCPU-minutes."]}}